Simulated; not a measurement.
{"material": "amorphous Zr₆₁Si₂₉Y₁₀ oxide", "family": "amorphous high-κ oxides", "design": {"base": "Zr", "second": "Y", "second_percent": 10, "third": "Si", "third_percent": 29, "fourth": null, "fourth_percent": 0, "nitrogen": 0}, "nominal_atomic_percent": {"O": 66.1, "Si": 9.83, "Y": 3.39, "Zr": 20.68}, "method": "One cell of this glass, which learned potentials quenched from the melt and DFT then relaxed. One cell's values scatter about the glass's. Springs kept the hot anions from pairing. So fast a quench leaves more disorder than a real glass has, and the composition may really crystallise or unmix. VASP then calculated the cells in r²SCAN+rVV10 at one k-point, without spin. A cell counts as relaxed if no force is over 0.15 eV/Å. A learned potential proposes how the ions follow a strain or a field, and directions in which it slides are pinned. That can leave one cell's modulus a fifth too high. The moduli are Voigt's averages, an upper bound. Neighbours are counted within 1.32 times the cation's usual distance to its three nearest anions, and their means are over the cations. The mean bond length averages each kind of bond's median. The formation energy is from the elements' crystals and molecules, whose runs had their own cutoff and k-meshes, with no correction. The electrons' responses are plain r²SCAN's. The spectrum is of independent electrons on a finer mesh, with the empty bands raised by HSE06's shift. Tauc's line is fitted where α is 30,000 to 200,000 per cm, and no gap is given where it ends well below the cells' lowest transitions. The index is at 633 nm, from ε∞ in a finite field, with that spectrum's dispersion.", "check_against_measurements": {"summary": "Against measurements on dense films and bulk glasses of oxides and oxynitrides, this method's mean error, and its root-mean-square error in a change, were: density 1% low and 5% (45 cases); Young's modulus 18% low and 21% (29 cases); index 1% high and 3% (34 cases); dielectric constant κ 3% low and 37% (76 cases); Tauc gap 13% low and 23% (31 cases, and 1 with no value). Over amorphous materials of all sorts, they were 1% high and 2% for 50 bond lengths, and 1% high and 13% for 53 coordination numbers. No formation energy or thermal conductivity was compared.", "properties": {"density": {"bar": "met", "least_change_taken_as_resolved": "12%"}, "Young's modulus": {"bar": "missed, with an error in a change of 21% (23% among films), against a bar of 11% and 64% for predicting no change", "least_change_taken_as_resolved": "26%"}, "refractive index": {"bar": "missed, with an error in a change of 4.1% among films, against a bar of 3.5% and 19% for predicting no change", "least_change_taken_as_resolved": "7%"}, "dielectric constant κ": {"bar": "missed, with an error in a change of 37% (45% among films), against a bar of 15% and 90% for predicting no change", "least_change_taken_as_resolved": "57%"}, "Tauc gap": {"bar": "missed, with an error in a change of 23%, against a bar of 9% and 39% for predicting no change", "least_change_taken_as_resolved": "26%"}, "mean bond length": {"bar": "missed, with an error in a change of 2.7% among films, against a bar of 2% and 22% for predicting no change", "least_change_taken_as_resolved": "4%"}, "mean coordination number": {"bar": "missed, with an error in a change of 13% (15% among films), against a bar of 10% and 69% for predicting no change", "least_change_taken_as_resolved": "17%"}}}, "known_limit": "In the comparison with measurements, five of nine films with much La or Zr had a calculated κ of 1.6 to 1.8 times the measured one, though two of LaLuO₃ had a third too little. So a rise in κ that comes from adding either may not be real.", "atoms_in_the_cell": {"O": 68, "Si": 10, "Y": 4, "Zr": 21}, "density_g_per_cm3": 4.343, "youngs_modulus_gpa": 95.535, "mean_coordination": 5.543, "mean_bond_length_angstrom": 2.034, "formation_energy_ev_per_atom": -3.459, "static_dielectric_constant": 14.018, "refractive_index": 1.927, "tauc_gap_ev": 5.397, "bulk_modulus_gpa": 82.681, "shear_modulus_gpa": 36.535, "electronic_dielectric_constant": 3.611, "hse06_gap_between_levels_at_gamma_ev": 5.163, "failures": [], "structure_from_the_learned_potential": {"cubic_cell_side_angstrom": 11.2, "positions_angstrom": {"O": [[1.963, 1.377, 10.373], [5.177, 2.799, 4.458], [0.039, 0.547, 5.703], [0.262, 2.882, 8.848], [10.958, 2.953, 6.362], [6.428, 9.053, 2.406], [9.469, 8.417, 2.233], [7.533, 1.291, 10.864], [4.345, 3.647, 1.206], [2.971, 1.619, 5.664], [5.75, 0.224, 4.607], [6.311, 2.745, 7.238], [6.598, 1.764, 2.394], [7.583, 2.219, 4.64], [7.011, 6.151, 5.57], [5.501, 8.874, 5.023], [5.368, 6.247, 0.578], [4.355, 0.832, 0.427], [2.09, 10.792, 0.961], [4.007, 5.263, 8.825], [2.466, 7.666, 7.744], [8.756, 10.748, 1.238], [6.181, 0.151, 8.892], [0.926, 4.297, 0.063], [1.497, 3.581, 4.379], [9.476, 6.15, 4.406], [5.574, 7.608, 7.89], [3.487, 10.632, 9.673], [10.81, 9.533, 7.065], [8.586, 3.453, 9.344], [1.27, 2.095, 1.572], [0.133, 6.738, 0.653], [3.708, 8.019, 9.968], [9.566, 2.126, 1.106], [3.51, 1.693, 8.248], [10.158, 0.677, 10.38], [1.525, 0.152, 7.978], [2.858, 5.882, 5.699], [8.227, 8.424, 4.854], [0.39, 5.478, 3.084], [8.715, 3.944, 6.388], [1.528, 6.341, 9.635], [7.001, 4.522, 3.44], [5.084, 6.943, 3.426], [2.563, 3.717, 7.124], [7.174, 9.497, 7.39], [3.863, 9.431, 3.265], [10.235, 5.392, 9.779], [8.938, 7.004, 7.0], [3.678, 4.748, 3.336], [8.398, 6.71, 0.683], [0.056, 0.042, 2.539], [2.602, 0.655, 3.329], [1.965, 9.974, 5.579], [9.429, 4.633, 1.528], [1.178, 8.965, 9.827], [4.99, 4.62, 6.296], [9.055, 8.814, 9.696], [7.214, 6.041, 9.436], [0.119, 5.397, 6.861], [7.022, 3.949, 0.889], [6.374, 8.553, 10.118], [8.746, 1.214, 7.394], [9.846, 3.142, 3.955], [5.679, 2.95, 9.748], [10.963, 9.289, 4.489], [8.687, 11.123, 4.603], [4.053, 10.45, 7.201]], "Si": [[3.133, 0.127, 8.209], [0.385, 5.728, 10.654], [1.519, 0.567, 2.164], [8.953, 0.846, 0.315], [6.187, 1.638, 3.969], [2.989, 0.29, 11.023], [0.356, 10.075, 5.766], [2.214, 7.891, 9.339], [5.224, 8.571, 3.337], [8.467, 6.925, 5.444]], "Y": [[4.852, 6.882, 5.887], [10.785, 10.07, 9.067], [1.924, 4.123, 2.189], [7.758, 8.787, 0.699]], "Zr": [[2.025, 5.706, 7.448], [7.319, 1.776, 8.75], [5.334, 9.61, 8.721], [10.964, 4.602, 4.832], [9.801, 10.113, 3.171], [3.503, 10.8, 4.738], [5.182, 6.606, 9.85], [10.02, 6.499, 2.159], [0.316, 2.308, 10.832], [3.386, 3.747, 5.074], [4.569, 3.422, 8.118], [1.441, 1.902, 6.898], [10.027, 4.064, 8.007], [9.449, 1.692, 5.613], [7.174, 9.963, 5.477], [5.38, 5.161, 2.235], [6.841, 4.052, 5.561], [5.636, 2.325, 0.496], [7.881, 7.822, 8.495], [8.373, 3.238, 2.519], [8.275, 5.0, 10.876]]}}, "structure_relaxed_by_dft": {"cubic_cell_side_angstrom": 11.165, "positions_angstrom": {"O": [[1.478, 0.853, 10.285], [5.148, 2.804, 4.448], [0.044, 0.543, 5.7], [0.258, 2.809, 8.803], [10.911, 2.96, 6.322], [6.443, 9.064, 2.438], [9.461, 8.377, 2.224], [7.37, 1.312, 10.894], [4.279, 3.731, 1.181], [3.006, 1.622, 5.732], [5.748, 0.236, 4.618], [6.264, 2.706, 7.212], [6.506, 1.754, 2.361], [7.554, 2.236, 4.587], [7.004, 6.14, 5.556], [5.52, 8.86, 5.037], [5.457, 6.278, 0.579], [4.052, 1.085, 0.186], [2.244, 10.63, 1.082], [3.997, 5.256, 8.786], [2.505, 7.689, 7.75], [8.695, 10.709, 1.252], [6.165, 0.164, 8.894], [0.924, 4.219, 0.02], [1.508, 3.526, 4.34], [9.463, 6.132, 4.38], [5.579, 7.573, 7.871], [3.467, 10.524, 9.59], [10.776, 9.507, 7.101], [8.603, 3.402, 9.357], [1.338, 2.022, 1.45], [0.175, 6.682, 0.645], [3.732, 7.955, 10.001], [9.516, 2.087, 1.09], [3.415, 1.707, 8.372], [9.881, 0.711, 10.235], [1.556, 0.092, 7.836], [2.843, 5.889, 5.663], [8.217, 8.417, 4.842], [0.418, 5.422, 3.041], [8.659, 3.937, 6.41], [1.547, 6.303, 9.593], [6.982, 4.535, 3.436], [5.078, 6.957, 3.427], [2.533, 3.729, 7.113], [7.178, 9.468, 7.391], [3.874, 9.462, 3.29], [10.213, 5.372, 9.724], [8.954, 6.98, 6.974], [3.67, 4.763, 3.34], [8.412, 6.674, 0.676], [0.123, 0.029, 2.535], [2.654, 0.754, 3.352], [1.969, 9.912, 5.549], [9.407, 4.581, 1.498], [1.216, 8.931, 9.875], [4.972, 4.623, 6.291], [9.096, 8.815, 9.704], [7.24, 6.027, 9.384], [0.131, 5.381, 6.83], [6.968, 3.941, 0.901], [6.4, 8.536, 10.069], [8.654, 1.201, 7.305], [9.81, 3.154, 3.937], [5.688, 3.027, 9.706], [10.911, 9.244, 4.515], [8.674, 11.108, 4.553], [4.115, 10.487, 7.125]], "Si": [[3.145, 0.129, 8.147], [0.404, 5.673, 10.603], [1.601, 0.534, 2.169], [8.804, 0.837, 0.311], [6.148, 1.643, 3.947], [2.82, 0.162, 10.918], [0.363, 10.033, 5.789], [2.245, 7.863, 9.355], [5.225, 8.588, 3.354], [8.461, 6.914, 5.423]], "Y": [[4.843, 6.881, 5.885], [10.846, 10.116, 9.1], [1.976, 4.064, 2.131], [7.736, 8.736, 0.711]], "Zr": [[2.024, 5.731, 7.416], [7.307, 1.779, 8.729], [5.354, 9.574, 8.675], [10.965, 4.603, 4.794], [9.803, 10.068, 3.152], [3.515, 10.806, 4.787], [5.205, 6.571, 9.802], [10.014, 6.463, 2.134], [0.179, 2.24, 10.81], [3.37, 3.748, 5.061], [4.53, 3.407, 8.091], [1.406, 1.914, 6.911], [10.009, 4.056, 7.972], [9.422, 1.686, 5.556], [7.185, 9.968, 5.481], [5.373, 5.198, 2.239], [6.812, 4.049, 5.561], [5.526, 2.346, 0.471], [7.945, 7.826, 8.49], [8.316, 3.231, 2.508], [8.238, 4.958, 10.837]]}}, "run_times": ["melt and quench on the learned potential PET-MAD-S 1.6 (with VASP's single points, to correct its pressure), 6 runs (98 to 103 atoms): 6,586 to 7,654 s each on 4 vCPUs (AMD EPYC).", "r²SCAN+rVV10 relaxation in VASP, 6 runs (98 to 103 atoms): 299 to 1,229 s each on 16 vCPUs (AMD EPYC).", "r²SCAN response to a field in VASP, 4 runs (98 to 103 atoms): 1,284 to 2,010 s each on 16 vCPUs (AMD EPYC).", "r²SCAN+rVV10 force constants in VASP, 4 runs (98 to 103 atoms): 430 to 683 s each on 16 vCPUs (AMD EPYC, Intel Xeon).", "r²SCAN+rVV10 elastic constants in VASP, 6 runs (98 to 103 atoms): 656 to 1,154 s each on 16 vCPUs (AMD EPYC).", "HSE06 levels in VASP, 4 runs (98 to 103 atoms): 203 to 332 s each on 16 vCPUs (AMD EPYC, Intel Xeon).", "r²SCAN optical spectrum in VASP, 4 runs (98 to 103 atoms): 575 to 1,023 s each on 16 vCPUs (AMD EPYC)."]}